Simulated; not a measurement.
{"formula": "MgFe2Cr3O8", "space_group": "Cm", "property": "relaxed structure and formation energy", "method": {"name": "r²SCAN+U (U = 2.5 eV on Fe and 1 eV on Cr)", "program": "dft", "known_error": "On oxides and halides with a U in our tests, it missed measured formation enthalpies by 0.03 eV per atom and volumes by 1% on average. Its competing phases and elements may have used one too. Put on one zero, their energies agreed within 0.13 meV per atom in nine of ten, but about one magnetic run in fifty ended in another state."}, "notes": ["A learned potential took the relaxation's first steps, and DFT finished it. No distortion of lower symmetry was looked for, except any that an order of spins or orbitals brings, so the crystal may be unstable against one.", "The hull is built from a list of measured and predicted phases of these elements, in the same method. Most of those were relaxed by a learned potential and then loosely by DFT, which in a few left the potential's cell as it was.", "The energies of the metals with a U, and of O₂, F₂ and Cl₂, each have a shift that is fitted to measured formation enthalpies.", "A label such as Fe1 counts that element's sites, in the structure's order.", "The formation energy is relative to hcp Mg, Fe's fitted energy, Cr's fitted energy and O₂'s fitted energy.", "Our list of phases has no other structure of this formula, so none was compared.", "The relaxed crystal is itself among the listed phases, one from the Materials Project.", "Its gap is called direct or indirect in the zone of the magnetic cell, which is twice as large as the crystal's primitive cell and folds its bands.", "In our tests on oxides, the gap in r²SCAN with a U missed measured ones by 0.5 eV on average, and was about as often too wide as too narrow.", "r²SCAN+U can choose the wrong magnetic order, or give one to a crystal that really has none.", "With a U, an order of the d orbitals can distort a crystal far more than it really does."], "caution": "Some of these results are doubtful; see the notes after them.", "values": {"formation_energy_eV_per_atom": -2.254, "energy_above_hull_meV_per_atom": 11, "band_gap_eV": 1.5, "gap_is_direct": false, "least_direct_gap_eV": 1.52, "density_g_per_cm3": 4.71, "volume_Å3_per_atom": 10.58, "magnetic_order": "antiferromagnetic", "kind_of_order_is_decided_in_this_method": true, "net_moment_μB_per_formula_unit": 0.0, "dimensions_of_bonding": 3, "is_polar": true, "nearest_neighbours_Å": {"Mg–O": 1.97, "Fe–O": 1.99, "Cr–O": 2.0}, "neighbours": {"Mg": "4 O (3 at 1.97 and 1 at 1.99 Å) [MgO₄ tetrahedron]", "Fe1": "4 O (2 at 1.99 and 2 at 2.00 Å) [FeO₄ tetrahedron]", "Fe2": "6 O (1 at 2.01, 4 at 2.03 and 1 at 2.04 Å) [FeO₆ octahedron, angles 83 to 97°]", "Cr1 and Cr2": "6 O at 2.00 to 2.01 Å [CrO₆ octahedron, angles 83 to 96°]", "O1 and O5": "2 Cr at 2.00 Å and 2 Fe at 1.99 to 2.03 Å", "O2": "1 Fe at 2.00 Å and 3 Cr (2 at 2.00 and 1 at 2.01 Å)", "O3 and O6": "1 Mg at 1.97 Å, 2 Cr at 2.00 to 2.01 Å and 1 Fe at 2.03 to 2.04 Å", "O4": "1 Mg at 1.99 Å and 3 Cr at 2.01 Å"}, "shortest_distances_of_other_pairs_Å": {"Fe–Cr": 2.94, "Cr–Cr": 2.95, "Mg–Cr": 3.46, "Fe–Fe": 3.46, "Mg–Fe": 3.47}, "lowest_mixture_of_other_formulas": [{"formula": "FeCr2O4", "space_group": "I4_1/amd", "share_of_atoms": 0.5, "formation_energy_eV_per_atom": -2.165}, {"formula": "MgCr2O4", "space_group": "Fd-3m", "share_of_atoms": 0.25, "formation_energy_eV_per_atom": -2.621, "structure_is_from": "the Materials Project"}, {"formula": "MgFe2O4", "space_group": "P4_122", "share_of_atoms": 0.25, "formation_energy_eV_per_atom": -2.111, "structure_is_from": "the Materials Project"}], "energy_above_that_mixture_meV_per_atom": 11}, "structure": {"cell": {"a": 10.271, "b": 5.931, "c": 5.913, "beta": 124.68}, "sites": [["Mg", "2a", 0, 0, 0], ["Fe", "2a", 0.2482, 0, 0.7503], ["Fe", "2a", 0.6233, 0, 0.8718], ["Cr", "2a", 0.6258, 0, 0.3717], ["Cr", "4b", 0.3744, 0.2502, 0.3729], ["O", "2a", 0.3856, 0, 0.6098], ["O", "2a", 0.3884, 0, 0.1606], ["O", "2a", 0.8641, 0, 0.1363], ["O", "2a", 0.8636, 0, 0.5903], ["O", "4b", 0.1105, 0.2721, 0.6047], ["O", "4b", 0.137, 0.2692, 0.1375]], "relaxed_in": "r²SCAN+U (U = 2.5 eV on Fe and 1 eV on Cr)", "before_relaxation": {"source": "a calculated one from the Materials Project", "space_group": "R3m", "cell": {"a": 6.049, "c": 14.772}, "sites": [["Mg", "3a", 0, 0, 0], ["Fe", "3a", 0, 0, 0.2484], ["Fe", "3a", 0, 0, 0.6256], ["Cr", "9b", 0.1669, 0.8331, 0.4578], ["O", "3a", 0, 0, 0.3871], ["O", "3a", 0, 0, 0.8633], ["O", "9b", 0.1525, 0.8475, 0.7121], ["O", "9b", 0.1833, 0.8167, 0.2032]]}}, "notes_on_the_results": {"notes": ["The crystal's structure is within 0.1 Å of space group R3m.", "The crystal's relaxation began in space group R3m with 14 atoms in the primitive cell, and didn't keep that symmetry.", "Through its 4 O, Mg shares corners with 3 Fe and 9 Cr. Through its 4 O, Fe1 shares corners with 3 Fe (Fe–O–Fe 119 to 121°) and 9 Cr. Through its 6 O, Fe2 shares edges with 6 Cr, and corners with 3 Mg and 3 Fe (Fe–O–Fe 119 to 121°). Through its 6 O, each Cr shares edges with 2 Fe and 4 Cr, and corners with 3 Mg and 3 Fe.", "Occupations of the d shells' natural orbitals, out of 1 for each spin, with U = 1 eV on Cr and 2.5 eV on Fe: Fe1, majority 1.00, 0.99 × 4 and minority 0.98, 0.09 × 2, 0.07, 0.05; Fe2, majority 1.00 × 3, 0.99 × 2 and minority 0.28 × 2, 0.08 × 3; Cr2, majority 0.99, 0.98 × 2, 0.31, 0.30 and minority 0.24, 0.23, 0.09 × 3; Cr1, majority 0.98 × 3, 0.31 × 2 and minority 0.25, 0.24, 0.09 × 3.", "The electrons with a U may settle in several states, and this is the lowest that a search found in this cell. The orbitals with a U have less symmetry than the starting structure, and the atoms were free to follow."]}, "run_times": {"relaxation_and_ground_state": ["The learned potential PET-OMat, first guess at the structure, which DFT may not use (14 atoms): 9 s on 4 vCPUs (Intel Xeon).", "r²SCAN+U single point, 2 runs (14 atoms, 4×4×4 k-mesh, spin-polarised): 35 to 68 s each on 4 vCPUs (AMD EPYC).", "r²SCAN+U search for the lowest filling of the orbitals, 3 runs (spin-polarised, light settings): from 26 s (28 atoms, 15 k-points) to 5.2 min (14 atoms, 16 k-points) on 4 vCPUs (AMD EPYC), summing to 8.6 min.", "r²SCAN+U single point, 45 runs: from 14 s (14 atoms, 48 k-points, light settings) to 42 s (28 atoms, 24 k-points, spin-polarised, light settings) on 4 vCPUs (AMD EPYC), summing to 21 min.", "r²SCAN+U single point, 2 runs (28 atoms, 160 k-points, spin-polarised): 46 s to 2.1 min each on 16 vCPUs (AMD EPYC).", "r²SCAN+U relaxation (14 atoms, 4×4×4 k-mesh, spin-polarised, 6 steps): 48 s on 4 vCPUs (AMD EPYC).", "r²SCAN+U relaxation, 10 runs (spin-polarised): from 17 s (14 atoms, 4×4×4 k-mesh, 3 steps) to 61 s (14 atoms, 245 k-points, 2 steps) on 16 vCPUs, summing to 5.8 min.", "r²SCAN+U single point with band energies, 2 runs (28 atoms, 160 k-points, spin-polarised): 1.7 min (bands at 32 k-points) and 2.1 min (bands at 77 k-points) on 16 vCPUs (AMD EPYC).", "Together these used 5.4 vCPU-hours."]}}